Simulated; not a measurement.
{"material": "amorphous SiO₂/largely crystalline HfO₂ with an oxide layer of 75% Ta and 25% Ce", "family": "dipole layers between amorphous silica and largely crystalline hafnia", "design": {"dopant": "Ce", "codopant": "Ta", "share": 75}, "added_cations_1e14_per_cm2": {"Ce": 1.81, "Ta": 5.44}, "method": "Learned potentials made this structure. NEP89 quenched the two films, and PET-MAD relaxed them, and then, with every mass set to 25 u, melted the middle of the stack at 5000 K, held it at 3200 K for 4.5 ps, cooled it to 1400 K in 9 ps and then to 100 K, and relaxed it. r²SCAN at 500 eV (PAW, Γ point, dipole correction) then relaxed it for up to 12 steps, towards 0.12 eV/Å. Atoms tagged 0 stayed where the potentials put them, and those tagged 2 moved as one body. The undoped stacks' and crystalline oxides' values were calculated beforehand in the DFT code, with the same PAW files. A threshold shift is the vacuum step of a blank, which is the same stack with a layer of HfO₂, less this stack's.", "check_against_measurements": "This method missed its check: for six elements, differences between mean shifts were 0.32 V off, where 0.25 was allowed and predicting no change gives 0.44. That supports a large change's direction, and not its size. The other quantities are unchecked. No measured shift was compared for Ce.", "limits": "There is no silicon channel, gate metal or fixed charge, and the layer was put at the interface by hand. The potentials have no explicit long-range electrostatics. PET-MAD's energies favour large dipoles more than r²SCAN's do, so it probably exaggerates differences between layers. The slab's free faces can set its gap. The melt's height is fixed by an assumed volume for each oxide, which the added thickness mostly repeats.", "note": "This is one small glass. Its step scatters from glass to glass by 0.6 to 1.2 V, depending on the layer, so only the mean of many is a prediction. A state's shares are as the DFT code divides it among the atoms, and another division would give other shares.", "zero_of_the_shifts": "The blank only adds HfO₂ to HfO₂, which should shift nothing, yet its vacuum step lies 0.26 ± 0.05 V from that of the stack with no layer, for an unknown cause. So the zero of these shifts is unsure by about that much, and those from the blank were mostly more negative than the measured ones.", "threshold_shift_of_all_cells_V": {"mean": -0.377, "standard_error": 0.063, "cells": 125, "mean_from_the_stack_with_no_layer": -0.113}, "r2SCAN": {"vacuum_step_hafnia_less_silica_eV": -1.484, "slab_gap_eV": 1.325, "highest_filled_state_shares": {"Si": 0.0, "O": 0.95, "Hf": 0.03, "Ta": 0.01, "Ce": 0.02}, "lowest_empty_state_shares": {"Si": 0.0, "O": 0.04, "Hf": 0.0, "Ta": 0.0, "Ce": 0.95}, "threshold_shift_V": -0.382, "largest_force_left_eV_per_angstrom": 0.079, "dopants": {"Ce": {"effective_coordination_number": 6.56, "oxygen_bond_angstrom": 2.327, "share_of_its_oxygens_on_Si": 0.21, "share_of_its_oxygens_on_Hf": 0.71}, "Ta": {"effective_coordination_number": 5.0, "oxygen_bond_angstrom": 1.934, "share_of_its_oxygens_on_Si": 0.4, "share_of_its_oxygens_on_Hf": 0.28}}, "Si_O_Si_bridges": 42, "oxygens_on_one_Si": 12, "O_O_bonds": 0}, "structure_from_the_learned_potentials": {"cell_angstrom": [10.5, 10.5, 30.0], "elements": "Si O O O O Si O Si O O O O O O O O Si O O O O Si Si O Si Si Si Si O O O O O O O O O Si O O O Si Si O O O Si O Si Si Si Si O O Si O O O O O O O Si Si O O Si Si O Si O O O O O O O Hf O O O O O O Hf Hf Hf Hf Hf Hf Hf O O Hf Hf Hf Hf Hf Hf Hf Hf Hf Hf O O O O O Hf O O O Hf O O Hf O O O O O O O O O O O O O Hf O O Hf O O O O O Hf O O O O O O O Ta Ta O Ce Ta O O O O O O Ta Ta O O O O O O O Ce O O Ta O", "tags": "000001100110010111111111100010001000000110111110011101001001010011111110221112121112121112222121111112212212211121221112221222122211222211122112111111111111111111111111111", "positions_angstrom": [[9.438, 1.567, 7.537], [3.667, 6.087, 7.696], [10.252, 8.343, 5.916], [7.912, 2.169, 7.69], [0.241, 3.894, 8.818], [0.178, 6.645, 11.907], [5.003, 2.005, 17.297], [0.986, 3.529, 7.444], [6.335, 0.138, 7.451], [6.864, 5.621, 11.675], [5.327, 10.495, 11.1], [3.45, 8.221, 9.219], [4.907, 9.695, 5.559], [1.236, 2.182, 11.067], [9.073, 8.654, 8.415], [2.681, 3.799, 12.851], [3.208, 4.441, 14.28], [7.171, 1.748, 14.515], [0.722, 5.485, 10.89], [3.264, 9.286, 12.331], [4.456, 5.5, 14.169], [6.359, 6.956, 10.897], [7.194, 2.157, 12.962], [9.305, 5.989, 12.596], [10.109, 4.925, 9.841], [6.342, 1.71, 7.806], [2.511, 9.424, 8.629], [1.383, 8.343, 6.12], [1.286, 6.98, 13.009], [2.467, 2.821, 7.567], [5.47, 8.047, 7.5], [5.261, 2.635, 6.99], [5.898, 2.44, 12.062], [9.355, 0.16, 6.756], [1.267, 4.969, 6.77], [10.402, 2.577, 6.681], [9.43, 6.233, 9.156], [3.481, 10.419, 5.971], [10.253, 1.352, 8.931], [1.756, 10.347, 9.722], [5.405, 6.508, 9.658], [2.72, 5.62, 6.45], [3.672, 2.143, 16.338], [8.912, 4.207, 10.676], [5.9, 1.886, 9.38], [5.537, 7.951, 11.866], [2.546, 2.384, 12.027], [7.583, 8.795, 6.171], [6.082, 9.27, 6.636], [5.241, 1.601, 10.824], [4.89, 9.385, 12.199], [9.106, 7.703, 9.715], [2.229, 6.995, 5.686], [10.281, 0.137, 11.46], [9.071, 9.065, 6.827], [2.196, 9.582, 5.401], [2.567, 1.237, 13.212], [1.453, 8.596, 7.726], [3.56, 4.339, 5.783], [7.625, 7.79, 10.348], [3.37, 10.364, 7.611], [10.188, 7.89, 10.936], [4.518, 7.212, 8.508], [3.714, 2.834, 6.47], [5.109, 9.908, 13.754], [8.061, 3.598, 13.028], [9.312, 0.313, 12.764], [8.262, 4.863, 12.015], [3.718, 2.13, 10.931], [0.604, 0.886, 10.271], [6.713, 7.401, 14.33], [3.457, 1.497, 5.54], [0.267, 9.927, 22.573], [3.771, 2.153, 22.781], [10.46, 3.729, 15.615], [9.204, 4.556, 17.62], [8.894, 1.693, 16.768], [7.27, 0.68, 24.162], [5.66, 8.624, 20.867], [7.266, 9.926, 22.574], [5.568, 0.763, 20.886], [8.178, 6.793, 16.427], [3.661, 8.047, 19.093], [5.518, 7.087, 24.592], [7.092, 4.956, 20.449], [3.769, 0.679, 24.16], [7.182, 10.164, 20.39], [0.145, 10.052, 20.465], [1.784, 7.377, 18.939], [2.018, 8.518, 23.057], [9.019, 3.271, 23.077], [9.017, 4.645, 24.546], [2.019, 1.83, 24.597], [8.981, 7.501, 19.323], [5.518, 8.517, 23.057], [2.13, 2.448, 19.15], [0.809, 4.907, 17.151], [5.391, 2.189, 19.424], [5.664, 7.731, 18.712], [3.52, 5.081, 20.381], [3.969, 9.793, 20.394], [7.268, 5.937, 24.171], [3.768, 5.938, 24.171], [5.277, 6.027, 20.15], [9.018, 7.086, 24.592], [5.517, 9.892, 24.524], [2.473, 5.455, 18.466], [2.016, 4.645, 24.546], [5.519, 3.269, 23.078], [1.526, 9.316, 14.659], [1.837, 6.281, 20.737], [3.898, 3.537, 19.197], [0.268, 5.936, 24.17], [2.009, 9.108, 20.824], [3.766, 4.677, 22.592], [0.269, 0.68, 24.16], [8.988, 8.746, 20.942], [5.258, 9.884, 18.665], [7.632, 4.048, 15.595], [0.267, 4.678, 22.59], [5.518, 4.645, 24.546], [7.269, 4.679, 22.591], [1.359, 7.036, 16.829], [0.268, 2.155, 22.781], [9.021, 9.89, 24.525], [2.017, 7.086, 24.59], [3.678, 0.608, 15.714], [3.768, 7.401, 22.775], [0.267, 7.4, 22.773], [9.018, 8.516, 23.057], [8.921, 6.082, 20.783], [9.009, 3.571, 20.818], [2.02, 3.269, 23.077], [9.019, 1.829, 24.599], [7.268, 7.4, 22.774], [7.27, 2.155, 22.783], [2.321, 2.592, 17.138], [8.924, 0.736, 20.531], [0.167, 4.942, 20.514], [5.521, 1.83, 24.599], [2.019, 9.892, 24.525], [0.149, 8.715, 18.94], [0.018, 6.186, 18.815], [3.764, 9.926, 22.572], [7.317, 6.34, 18.843], [6.974, 3.773, 18.752], [8.398, 8.189, 14.906], [5.157, 6.925, 15.279], [0.642, 1.083, 19.314], [6.19, 0.011, 16.809], [8.997, 2.629, 15.2], [0.493, 3.673, 18.853], [5.516, 8.334, 16.7], [2.074, 5.322, 15.121], [7.107, 1.11, 18.776], [7.998, 1.03, 12.118], [3.808, 3.209, 15.142], [1.533, 7.37, 14.913], [3.106, 10.15, 14.068], [8.895, 9.373, 13.435], [3.442, 1.039, 19.61], [8.017, 9.558, 16.037], [9.821, 1.376, 13.919], [5.549, 5.825, 16.787], [1.938, 3.584, 20.941], [10.132, 7.465, 14.95], [9.033, 2.32, 18.906], [5.695, 3.498, 20.998], [7.489, 8.827, 18.811], [7.519, 5.154, 17.071], [3.511, 7.894, 14.971]]}, "structure_after_r2SCAN": {"cell_angstrom": [10.5, 10.5, 30.0], "elements": "Si O O O O Si O Si O O O O O O O O Si O O O O Si Si O Si Si Si Si O O O O O O O O O Si O O O Si Si O O O Si O Si Si Si Si O O Si O O O O O O O Si Si O O Si Si O Si O O O O O O O Hf O O O O O O Hf Hf Hf Hf Hf Hf Hf O O Hf Hf Hf Hf Hf Hf Hf Hf Hf Hf O O O O O Hf O O O Hf O O Hf O O O O O O O O O O O O O Hf O O Hf O O O O O Hf O O O O O O O Ta Ta O Ce Ta O O O O O O Ta Ta O O O O O O O Ce O O Ta O", "tags": "000001100110010111111111100010001000000110111110011101001001010011111110221112121112121112222121111112212212211121221112221222122211222211122112111111111111111111111111111", "positions_angstrom": [[9.438, 1.567, 7.537], [3.667, 6.087, 7.696], [10.252, 8.343, 5.916], [7.912, 2.169, 7.69], [0.241, 3.894, 8.818], [0.145, 6.621, 11.849], [5.045, 2.197, 16.981], [0.986, 3.529, 7.444], [6.335, 0.138, 7.451], [6.828, 5.608, 11.664], [5.226, 10.515, 10.906], [3.45, 8.221, 9.219], [4.907, 9.695, 5.559], [1.181, 2.22, 10.999], [9.073, 8.654, 8.415], [2.591, 3.922, 12.666], [3.161, 4.588, 14.059], [7.108, 1.675, 14.422], [0.69, 5.448, 10.868], [3.206, 9.346, 12.174], [4.352, 5.688, 13.853], [6.329, 6.929, 10.854], [7.112, 2.098, 12.872], [9.284, 5.943, 12.562], [10.079, 4.909, 9.818], [6.342, 1.71, 7.806], [2.511, 9.424, 8.629], [1.383, 8.343, 6.12], [1.312, 7.009, 12.864], [2.467, 2.821, 7.567], [5.47, 8.047, 7.5], [5.261, 2.635, 6.99], [5.79, 2.399, 12.031], [9.355, 0.16, 6.756], [1.267, 4.969, 6.77], [10.402, 2.577, 6.681], [9.43, 6.233, 9.156], [3.481, 10.419, 5.971], [10.253, 1.352, 8.931], [1.781, 10.365, 9.714], [5.412, 6.451, 9.609], [2.72, 5.62, 6.45], [3.709, 2.275, 16.036], [8.863, 4.19, 10.621], [5.916, 1.948, 9.359], [5.447, 7.958, 11.727], [2.513, 2.484, 11.891], [7.583, 8.795, 6.171], [6.082, 9.27, 6.636], [5.165, 1.633, 10.734], [4.83, 9.408, 12.018], [9.082, 7.698, 9.701], [2.229, 6.995, 5.686], [10.26, 0.12, 11.356], [9.071, 9.065, 6.827], [2.196, 9.582, 5.401], [2.592, 1.342, 13.068], [1.453, 8.596, 7.726], [3.56, 4.339, 5.783], [7.602, 7.767, 10.333], [3.37, 10.364, 7.611], [10.154, 7.884, 10.923], [4.518, 7.212, 8.508], [3.714, 2.834, 6.47], [5.107, 9.958, 13.546], [8.017, 3.53, 12.936], [9.253, 0.318, 12.601], [8.223, 4.835, 11.961], [3.668, 2.233, 10.778], [0.616, 0.892, 10.226], [6.699, 7.46, 14.04], [3.457, 1.497, 5.54], [0.225, 10.152, 22.22], [3.73, 2.379, 22.428], [10.425, 3.841, 15.356], [9.138, 4.667, 17.371], [8.962, 1.727, 16.527], [7.228, 0.906, 23.809], [5.625, 8.842, 20.509], [7.224, 10.152, 22.222], [5.532, 0.958, 20.539], [8.142, 6.822, 16.147], [3.624, 8.253, 18.768], [5.476, 7.313, 24.24], [7.049, 5.169, 20.129], [3.728, 0.905, 23.808], [7.167, 10.377, 20.057], [0.102, 10.246, 20.121], [1.744, 7.602, 18.657], [1.976, 8.744, 22.705], [8.977, 3.497, 22.724], [8.975, 4.871, 24.194], [1.978, 2.056, 24.244], [8.927, 7.688, 18.966], [5.477, 8.743, 22.704], [2.112, 2.634, 18.802], [0.753, 5.123, 16.854], [5.366, 2.39, 19.087], [5.628, 7.93, 18.437], [3.474, 5.271, 20.035], [3.93, 10.006, 20.044], [7.226, 6.163, 23.819], [3.726, 6.163, 23.819], [5.234, 6.233, 19.838], [8.976, 7.312, 24.24], [5.475, 10.117, 24.172], [2.426, 5.644, 18.186], [1.974, 4.871, 24.193], [5.478, 3.495, 22.725], [1.466, 9.475, 14.489], [1.783, 6.493, 20.424], [3.868, 3.733, 18.849], [0.226, 6.162, 23.818], [1.965, 9.314, 20.466], [3.725, 4.903, 22.24], [0.227, 0.906, 23.808], [8.941, 8.949, 20.588], [5.208, 10.089, 18.286], [7.586, 4.029, 15.386], [0.226, 4.904, 22.238], [5.476, 4.871, 24.193], [7.227, 4.905, 22.238], [1.382, 7.245, 16.596], [0.227, 2.381, 22.429], [8.979, 10.116, 24.173], [1.975, 7.312, 24.238], [3.772, 0.72, 15.476], [3.727, 7.627, 22.423], [0.226, 7.626, 22.421], [8.977, 8.742, 22.705], [8.884, 6.293, 20.438], [8.976, 3.782, 20.476], [1.978, 3.495, 22.725], [8.978, 2.055, 24.246], [7.226, 7.626, 22.422], [7.229, 2.381, 22.43], [2.334, 2.654, 16.809], [8.902, 0.943, 20.21], [0.138, 5.145, 20.166], [5.48, 2.056, 24.247], [1.978, 10.118, 24.173], [0.092, 8.912, 18.601], [-0.028, 6.381, 18.47], [3.722, 10.151, 22.22], [7.255, 6.519, 18.507], [6.906, 3.956, 18.439], [8.375, 8.212, 14.696], [5.134, 7.054, 14.989], [0.611, 1.296, 19.018], [6.226, 0.185, 16.473], [9.018, 2.694, 14.976], [0.493, 3.865, 18.508], [5.514, 8.421, 16.412], [2.054, 5.425, 14.978], [7.09, 1.307, 18.456], [7.915, 1.011, 11.978], [3.852, 3.357, 14.858], [1.537, 7.544, 14.705], [3.096, 10.227, 13.892], [8.847, 9.372, 13.221], [3.427, 1.233, 19.247], [8.026, 9.601, 15.813], [9.777, 1.394, 13.729], [5.506, 5.857, 16.4], [1.908, 3.788, 20.596], [10.131, 7.542, 14.764], [9.028, 2.508, 18.591], [5.655, 3.712, 20.656], [7.441, 9.027, 18.485], [7.417, 5.194, 16.804], [3.486, 8.086, 14.724]]}, "run_times": ["melt and quench of 2 cells with the learned potential PET-MAD, 64 runs (171 atoms): 2,213 to 5,624 s each on 4 vCPUs (AMD EPYC, Intel Xeon).", "r²SCAN relaxation, 128 runs (171 atoms): 453 to 12,162 s each on 16 vCPUs (AMD EPYC, Intel Xeon).", "HSE06 single point, 4 runs (171 atoms): 829 to 1,451 s each on 16 vCPUs (Intel Xeon)."]}